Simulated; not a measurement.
{"material": "amorphous In₁₆As₇Se₇₇", "nominal_atomic_percent": {"As": 7.0, "In": 16.0, "Se": 77.0}, "how_its_cells_were_made": "A learned potential (a NEP) cooled 6 melts of about 100 atoms (starting temperature 1200 K) at 0.7 K/ps, under 0.3 GPa, and another, PET-MAD, annealed them. VASP, in r²SCAN+rVV10 without spin, then relaxed each glass's atoms and volume at 0 K. The melts were cooled under a load, which was chosen to bring six trial glasses near their measured densities. So fast a quench leaves more disorder than a real glass has, and the composition may really crystallise or unmix.", "cell": "Number 1 of 6. One cell's values scatter about the glass's.", "atoms_in_the_cell": {"As": 7, "In": 15, "Se": 75}, "structure": {"method": "A learned potential's quench, last relaxed in r²SCAN+rVV10 by our DFT code.", "cubic_cell_side_angstrom": 14.008, "positions_angstrom": {"As": [[8.46, 5.73, 0.91], [0.76, 1.1, 0.49], [9.0, 4.27, 7.63], [5.63, 8.73, 6.71], [10.41, 12.25, 8.99], [10.24, 5.19, 11.42], [2.38, 2.88, 3.1]], "In": [[3.83, 6.08, 5.27], [10.8, 8.72, 12.51], [5.59, 2.62, 7.84], [12.3, 13.08, 5.86], [1.37, 12.21, 3.71], [10.16, 7.82, 8.82], [2.78, 4.65, 9.68], [0.84, 10.66, 11.87], [4.82, 13.59, 5.76], [8.43, 0.52, 6.53], [13.56, 6.73, 10.7], [6.42, 6.28, 9.39], [2.17, 1.48, 7.48], [3.19, 8.07, 10.25], [5.2, 10.78, 3.49]], "Se": [[3.62, 2.16, 9.66], [5.43, 4.02, 0.31], [10.92, 8.99, 6.53], [11.51, 10.95, 13.8], [13.21, 11.57, 7.82], [8.46, 10.41, 11.86], [6.8, 10.69, 1.53], [0.15, 3.07, 8.02], [13.57, 8.3, 1.7], [13.04, 12.45, 11.41], [3.81, 12.07, 9.11], [12.11, 9.03, 10.24], [7.28, 13.88, 4.13], [1.27, 8.13, 12.37], [2.1, 0.91, 12.48], [6.59, 1.81, 2.86], [0.78, 4.33, 11.55], [6.18, 10.99, 5.89], [2.15, 10.45, 9.57], [9.63, 8.78, 2.91], [11.42, 5.84, 3.15], [6.19, 6.25, 0.5], [6.26, 0.01, 7.99], [1.31, 3.39, 0.96], [2.6, 12.85, 7.21], [2.4, 11.87, 13.8], [4.5, 5.98, 11.28], [3.83, 12.97, 3.26], [8.7, 7.06, 11.16], [11.5, 5.33, 5.46], [11.04, 1.44, 6.27], [11.7, 2.95, 0.64], [12.18, 2.14, 2.78], [8.11, 1.7, 12.97], [3.65, 8.58, 3.29], [9.36, 0.48, 9.43], [7.59, 3.75, 9.54], [4.19, 10.08, 13.89], [10.52, 0.48, 3.18], [6.89, 13.98, 11.95], [8.79, 11.02, 2.72], [0.66, 3.62, 4.8], [5.65, 8.88, 9.22], [3.72, 4.79, 2.94], [0.57, 0.28, 5.04], [9.61, 12.04, 6.73], [8.55, 10.74, 9.44], [1.08, 5.82, 5.34], [12.49, 7.26, 6.37], [11.49, 5.45, 9.35], [8.55, 2.95, 2.42], [11.8, 6.27, 12.97], [1.42, 6.78, 8.73], [4.0, 1.21, 13.88], [12.82, 9.51, 3.59], [5.43, 13.37, 13.7], [8.43, 5.22, 3.31], [13.77, 2.59, 10.32], [5.72, 7.49, 3.89], [11.69, 12.42, 3.37], [0.62, 11.45, 1.23], [11.21, 1.7, 8.66], [8.19, 6.55, 7.31], [12.63, 1.26, 13.3], [13.96, 13.23, 9.36], [3.98, 2.12, 5.68], [4.64, 5.17, 7.58], [3.18, 8.3, 0.89], [8.96, 8.14, 0.74], [7.62, 3.13, 6.02], [9.59, 12.11, 12.98], [13.74, 6.16, 2.65], [0.75, 9.91, 4.87], [6.81, 3.55, 12.42], [3.3, 8.62, 6.39]]}}, "density": {"method": "The volume that VASP's r²SCAN+rVV10 gave after the learned potential's quench.", "known_error": "It was about 4% under the measured density in 32 chalcogenide glasses and films.", "g_per_cm3": 4.94}, "thermal_conductivity": {"method": "Calculated by the harmonic theory of Allen and Feldman, in r²SCAN+rVV10 without spin, by our plane-wave PAW DFT code. That relaxed the cell's atoms again at its volume, to 0.003 eV/Å, and found its force constants by perturbation theory, at 300 eV and Γ. They were interpolated to 4×4×4 wavevectors. The long-ranged forces of the Born charges are left out in this cell, where the filled and empty levels at that k-point, which may be a defect's, lie within 0.5 eV, and the levels there are smeared by 0.05 eV. A mode's diffusivity sums its couplings to the others by the heat flux, and we gave that sum's delta function a Gaussian's standard deviation of 0.39 meV, which is four spacings of the lower half of the modes. The modes have Bose–Einstein statistics, and the structure is frozen at every temperature. Anharmonicity, the long free paths of sound waves, any electrons' heat and a film's interfaces are left out.", "known_error": "It usually reads low, and it failed its check on changes. For about 35 chalcogenide glasses and films at room temperature, it gave a median of about 0.75 of the measured value, and 0.6 to 1.15 for eight in ten. Most bulk selenides read about 0.7, as did Ge₂Sb₂Te₅, the best-measured film, while one laboratory's films and two Te-rich glasses mostly read high. It followed the changes among bulk Ge–Ga–Se glasses, but among like tellurides it did worse than assuming none. Other temperatures are unchecked, and many such glasses soften or crystallise below 600 K.", "at_300_k_w_per_m_k": 0.164, "along_x_y_and_z_at_300_k_w_per_m_k": [0.186, 0.17, 0.135], "by_temperature_w_per_m_k": {"100 K": 0.149, "150 K": 0.158, "200 K": 0.161, "250 K": 0.163, "300 K": 0.164, "400 K": 0.165, "500 K": 0.165, "600 K": 0.166}}, "run_times": ["r²SCAN+rVV10 relaxation, perturbation theory and Allen–Feldman sums in our DFT code (97 atoms): 936 s on 16 vCPUs (AMD EPYC)."]}